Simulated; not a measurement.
{"formula": "Hf3Mn2Ni", "space_group": "P4/mmm", "property": "optical response and colour of a metal", "method": {"name": "r²SCAN", "program": "dft", "known_error": "In our tests on 21 metals, its reflectance near 633 nm missed the measured one by 4 percentage points in the median, but by 19 to 28 in copper, TiN and AuAl₂, and in an earlier test by 38 in VN."}, "notes": ["The spectrum is that of independent particles, without local fields or spin–orbit coupling. The free electrons' damping isn't calculated, but taken as 0.1 eV. The transitions between bands are smeared by 0.1 eV, and their lifetimes, which would smooth peaks and dips, are left out.", "A reflectance is a flat surface's at normal incidence, and the colour is that of its mirror reflection in daylight. They and ε are means over polarisations. The film is free-standing and has that mean ε, and the sunlight is AM1.5G. The sphere is far smaller than the wavelength, and a value for a range is a mean over photon energy. The dip is the lowest clear local minimum from 390 to 750 nm, and its place is only rough.", "These are the figures of the magnetic order that is given, and can change much with that order. The plasma energy and colour can be far off if the moments are false.", "The lowest plasmon is taken as the first energy at which ε₁ rises through zero with an ε₂ under 2, or under 5 if that zero is sharp. The strongest peak of energy loss can lie far higher. Over 8 eV ε₁ often grazes zero, so the plasmon can be many eV wide, and another zero could have counted. Its energy hasn't been tested against measurement."], "caution": "The crystal's structure or ground state is in some doubt; see the notes after the results.", "structure": {"cell": {"a": 3.163, "c": 9.352}, "sites": [["Hf", "1a", 0, 0, 0], ["Hf", "2g", 0, 0, 0.328], ["Mn", "2h", 0.5, 0.5, 0.1734], ["Ni", "1d", 0.5, 0.5, 0.5]], "relaxed_in": "r²SCAN", "starting_structure": "a calculated one from the Alexandria database"}, "values": {"unscreened_plasma_energy_of_free_electrons_eV": 3.66, "polarisation_of_plasmon_and_onset": "none, as they are those of the mean ε", "lowest_plasmon_eV": 16.35, "interband_onset_eV": null, "reflectance_percent": {"450 nm": 51, "550 nm": 47, "633 nm": 50, "650 nm": 52}, "permittivity_at_633_nm": {"ε1": 2.4, "ε2": 18}, "dip_in_reflectance": {"wavelength_nm": 570, "reflectance_percent": 47}, "interband_ε2": {"0.5 eV": 33, "0.75 eV": 40, "1 eV": 40, "1.25 eV": 35, "1.5 eV": 28, "2 eV": 17, "3 eV": 22, "5 eV": 12}, "colour_CIELAB": {"L*": 74, "a*": 3, "b*": -3, "C*": 4}, "sunlight_absorbed_by_an_opaque_piece_percent": 44, "daylight_through_a_10_nm_film_percent": 25, "width_of_hyperbolic_range_eV": 0.0, "absorption_of_a_small_sphere_in_water_um2_per_um3": {"400 to 700 nm": 11, "700 to 1350 nm": 4.7}, "mean_interband_ε2_from_800_to_2500_nm": 36}, "ground_state": {"method": "r²SCAN", "program": "dft", "energy_above_hull_meV_per_atom": 112, "magnetic_order": "ferromagnetic", "kind_of_order_is_decided_in_this_method": false}, "notes_on_the_results": {"notes": ["The free electrons' plasma energy is 3.66 eV (3.6 across c and 3.7 along c). The mean ε₁ first rises through zero at 0.57 eV, but with an ε₂ of 41 that is too damped to count as a plasmon. The lowest zero that is sharp, or has little loss, is the plasmon at 16.35 eV.", "Up to 8 eV, the mean ε₂ of the transitions between bands has local peaks of 42 at 0.9 eV and 22 at 3.1 eV. It is already over 1 at 0.3 eV, the lowest energy that is looked at, so no onset is given. A clear window, in which it stays under 1 just above the plasmon, is looked for only where the plasmon lies under 5 eV.", "At 633 nm, by axis, ε is −0.95 + 19i across c and 9.1 + 15i along c. Depending on the polarisation, it reflects 54% across c and 43% along c, a contrast of 11 points.", "The absorption of a small sphere of it in water has no strong, clear peak between 0.5 and 5 eV, but rises to 44 μm² per μm³ by 5 eV. The sphere's plasmon needs ε₁ near −3.5 and a small ε₂.", "From 0.95 eV to 1.51 eV, ε₁ is negative for one polarisation and positive for another, and that is the widest of several such stretches. But to count as hyperbolic it has to be larger in size than ε₂ in both, and no such range is 0.05 eV wide. Within that stretch it comes nearest at 1.23 eV, where ε is 11 + 40i across c and −8.2 + 29i along c.", "The remaining notes are on the crystal's structure and ground state.", "The magnetic order is undecided, since the lowest states are too close to rank with confidence. DFT often gives a metal weak moments that the real one lacks, so this one's may not be real."]}, "run_times": {"this_property": ["r²SCAN single point with independent-particle optics (6 atoms, 968 k-points, 484-point k-mesh for the optics, 123 bands, k·p interpolation between the k-points, spin-polarised): 2.6 min on 4 vCPUs (AMD EPYC)."]}}